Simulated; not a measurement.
{"material": "amorphous SiO₂/largely crystalline HfO₂ with an oxide layer of Th, at 10.9×10¹⁴ cations/cm²", "family": "thinner and thicker dipole layers between amorphous silica and largely crystalline hafnia", "design": {"dopant": "Th", "codopant": null, "share": 50, "cations": 12}, "added_cations_1e14_per_cm2": {"Th": 10.88}, "method": "Learned potentials made this structure. NEP89 quenched the two films, and PET-MAD relaxed them, and then, with every mass set to 25 u, melted the middle of the stack at 5000 K, held it at 3200 K for 4.5 ps, cooled it to 1400 K in 9 ps and then to 100 K, and relaxed it. r²SCAN at 500 eV (PAW, Γ point, dipole correction) then relaxed it for up to 12 steps, towards 0.12 eV/Å. Atoms tagged 0 stayed where the potentials put them, and those tagged 2 moved as one body. The undoped stacks' and crystalline oxides' values were calculated beforehand in the DFT code, with the same PAW files. A threshold shift is the vacuum step of a blank, which is the same stack with a layer of HfO₂, less this stack's. The blank's layer has as many cations as this one. What HSE06 adds to the blank is taken from a blank with eight. No cell was tested for whether bonds still join the silica to the hafnia.", "check_against_measurements": "At this dose the method failed its check. With La, Al and Y, mean shifts from the blank were 0.37 V off, where predicting no shift gives 0.29, though the three came out in the measured order. From the stack with no layer, which wasn't the check's zero, they were 0.20 V off. The measured values were interpolated or scaled from other doses, and the other elements and quantities are unchecked at this one. No measured shift was compared for Th.", "limits": "There is no silicon channel, gate metal or fixed charge, and the layer was put at the interface by hand. The potentials have no explicit long-range electrostatics. PET-MAD's energies favour large dipoles more than r²SCAN's do, so it probably exaggerates differences between layers. The slab's free faces can set its gap. The melt's height is fixed by an assumed volume for each oxide, which the added thickness mostly repeats.", "note": "This is one small glass. Its step scatters from glass to glass by 0.6 to 1.2 V, depending on the layer, so only the mean of many is a prediction. A state's shares are as the DFT code divides it among the atoms, and another division would give other shares.", "zero_of_the_shifts": "The blank only adds HfO₂ to HfO₂, which should shift nothing, yet its vacuum step lies 0.41 ± 0.05 V from that of the stack with no layer, for an unknown cause. So the zero of these shifts is unsure by about that much, and those from the blank were mostly more negative than the measured ones.", "threshold_shift_of_all_cells_V": {"mean": -0.515, "standard_error": 0.069, "cells": 127, "mean_from_the_stack_with_no_layer": -0.105}, "r2SCAN": {"vacuum_step_hafnia_less_silica_eV": -0.923, "slab_gap_eV": 4.233, "highest_filled_state_shares": {"O": 0.93, "Si": 0.0, "Hf": 0.0, "Th": 0.07}, "lowest_empty_state_shares": {"O": 0.47, "Si": 0.0, "Hf": 0.41, "Th": 0.12}, "threshold_shift_V": -1.021, "largest_force_left_eV_per_angstrom": 0.35, "dopants": {"Th": {"effective_coordination_number": 5.8, "oxygen_bond_angstrom": 2.343, "share_of_its_oxygens_on_Si": 0.3, "share_of_its_oxygens_on_Hf": 0.5}}, "Si_O_Si_bridges": 42, "oxygens_on_one_Si": 12, "O_O_bonds": 0}, "structure_from_the_learned_potentials": {"cell_angstrom": [10.5, 10.5, 31.0], "elements": "O O O O O Si Si O O O O O O O Si O O Si O O O Si Si Si Si O O Si O O O Si O Si O O O O O O O Si O O O Si O Si O O Si Si O O Si O Si O O Si Si O O O Si O Si O O Si O Si Hf Hf Hf Hf Hf O O O O Hf O O Hf O Hf Hf Hf O O O O Hf O Hf O O O O O O O O O O O O O O O Hf Hf O Hf O Hf O O O Hf O Hf O O O O Hf O Hf O Hf Hf Hf O O O O O O O O O Hf O O O Th Th O O O Th Th O Th O O Th O Th O O O O O O O O O O Th O O Th O O Th Th Th", "tags": "111011110011111000011110100010110000011011011000010000010010110001100001212121212122212122111222111222212211211212212212111122111111212212212211111111111111111111111111111111111111", "positions_angstrom": [[3.104, 2.162, 15.212], [5.052, 7.354, 11.448], [1.983, 4.674, 10.082], [6.349, 4.383, 5.725], [7.043, 8.958, 9.303], [3.485, 7.255, 11.873], [1.734, 5.053, 11.676], [5.253, 3.383, 12.902], [3.03, 7.819, 6.077], [0.044, 4.913, 8.455], [10.17, 0.376, 9.81], [7.864, 3.637, 13.429], [5.564, 2.62, 10.323], [8.348, 7.478, 16.542], [3.595, 2.205, 16.742], [4.617, 9.996, 6.246], [5.6, 1.878, 5.731], [1.66, 4.864, 8.512], [2.139, 3.711, 7.479], [3.139, 7.989, 13.258], [7.617, 7.446, 11.39], [5.227, 2.148, 11.861], [2.489, 8.87, 9.417], [7.954, 4.515, 5.989], [6.347, 6.53, 10.912], [3.749, 8.804, 8.426], [10.024, 2.492, 7.411], [2.183, 3.877, 5.858], [3.429, 1.806, 9.09], [4.959, 3.397, 7.804], [2.539, 10.198, 10.332], [6.492, 4.453, 13.095], [3.728, 3.622, 5.428], [8.817, 10.15, 6.125], [9.662, 0.844, 5.394], [1.021, 2.878, 5.263], [1.15, 9.013, 8.424], [6.239, 1.017, 12.309], [6.363, 6.469, 9.284], [2.187, 6.271, 7.916], [3.176, 5.676, 12.083], [2.726, 1.276, 10.411], [5.723, 0.973, 8.204], [9.528, 8.433, 9.904], [3.262, 5.937, 17.557], [6.803, 7.678, 8.276], [1.872, 5.429, 5.45], [10.202, 9.527, 8.908], [5.679, 7.827, 7.107], [0.818, 10.222, 13.023], [5.149, 3.364, 6.177], [10.038, 2.383, 5.783], [9.385, 9.998, 7.626], [8.171, 4.303, 7.605], [5.798, 0.552, 6.622], [3.629, 1.617, 11.76], [9.48, 3.697, 8.353], [8.848, 3.365, 5.243], [6.568, 5.101, 11.58], [4.233, 8.568, 6.912], [8.056, 8.798, 10.587], [9.38, 2.972, 9.797], [7.244, 10.468, 6.242], [8.555, 5.945, 5.473], [9.135, 7.288, 6.192], [8.386, 9.813, 11.77], [4.975, 2.223, 8.886], [8.223, 7.359, 7.551], [0.26, 7.228, 6.37], [1.817, 6.752, 6.405], [8.934, 8.699, 5.39], [10.211, 1.793, 10.568], [0.842, 1.334, 25.321], [4.503, 5.041, 21.615], [3.436, 3.084, 24.236], [10.349, 1.265, 21.494], [8.685, 6.584, 24.213], [3.815, 3.136, 22.104], [2.32, 4.832, 23.94], [5.901, 6.456, 22.21], [7.565, 4.835, 23.928], [4.788, 4.954, 18.327], [4.807, 3.088, 25.709], [7.249, 10.078, 25.746], [6.101, 1.332, 25.332], [6.357, 1.362, 20.726], [3.437, 6.586, 24.233], [7.636, 2.923, 20.325], [8.683, 10.084, 24.212], [1.994, 3.081, 25.757], [1.366, 5.516, 15.031], [8.849, 1.291, 20.047], [7.756, 3.086, 18.319], [6.102, 4.834, 25.329], [10.051, 3.083, 25.688], [0.846, 4.831, 25.323], [9.732, 9.096, 19.631], [8.658, 4.846, 20.189], [6.288, 5.885, 17.508], [4.846, 1.34, 23.75], [4.847, 8.334, 23.749], [7.25, 6.584, 25.744], [1.992, 6.584, 25.75], [3.956, 9.987, 22.05], [7.566, 8.333, 23.925], [10.094, 1.337, 23.731], [0.88, 6.072, 20.868], [8.822, 3.045, 22.044], [10.094, 8.338, 23.733], [7.74, 7.273, 19.146], [1.97, 8.12, 19.786], [6.103, 8.331, 25.328], [7.304, 6.384, 20.86], [7.25, 3.085, 25.746], [0.846, 8.335, 25.32], [3.41, 6.696, 22.075], [3.435, 10.087, 24.232], [4.806, 10.087, 25.704], [6.972, 9.805, 18.44], [1.991, 10.084, 25.753], [5.952, 8.013, 18.301], [8.946, 6.558, 22.072], [4.587, 1.315, 21.568], [3.317, 4.676, 19.877], [10.052, 6.585, 25.687], [4.806, 6.585, 25.709], [4.529, 9.052, 19.442], [4.769, 8.182, 21.428], [10.442, 2.263, 14.791], [1.687, 6.283, 18.918], [6.742, 8.581, 21.113], [10.138, 4.76, 21.62], [8.683, 3.084, 24.213], [2.024, 3.013, 19.774], [2.318, 1.336, 23.938], [10.094, 4.832, 23.735], [3.48, 1.529, 19.95], [2.321, 8.337, 23.939], [4.844, 4.838, 23.75], [9.022, 10.126, 22.053], [10.05, 10.09, 25.686], [7.565, 1.333, 23.934], [0.818, 1.412, 19.468], [8.038, 9.892, 20.208], [9.764, 1.87, 12.096], [4.841, 3.227, 17.202], [8.902, 0.658, 16.986], [10.064, 4.665, 14.03], [7.053, 7.621, 14.812], [1.338, 2.024, 10.664], [6.181, 5.652, 14.141], [2.343, 2.67, 17.677], [2.658, 7.168, 15.404], [8.709, 5.548, 17.805], [1.419, 3.775, 12.644], [10.131, 9.021, 16.748], [5.156, 6.627, 19.799], [0.653, 8.196, 14.948], [2.589, 10.13, 18.655], [8.669, 9.364, 14.472], [1.663, 1.651, 13.56], [6.096, 4.343, 20.468], [2.121, 8.459, 17.129], [6.764, 1.275, 15.192], [2.552, 7.728, 10.57], [4.198, 0.755, 17.23], [0.674, 4.311, 18.861], [8.936, 6.65, 13.89], [1.046, 0.319, 16.919], [0.899, 3.126, 21.51], [0.533, 6.081, 12.095], [10.433, 2.254, 17.218], [0.113, 6.839, 17.887], [1.222, 10.368, 21.607], [8.144, 1.06, 13.486], [9.437, 4.259, 16.211], [5.473, 8.222, 16.373], [0.409, 8.364, 21.467], [10.245, 8.326, 12.922], [6.653, 1.264, 17.251]]}, "structure_after_r2SCAN": {"cell_angstrom": [10.5, 10.5, 31.0], "elements": "O O O O O Si Si O O O O O O O Si O O Si O O O Si Si Si Si O O Si O O O Si O Si O O O O O O O Si O O O Si O Si O O Si Si O O Si O Si O O Si Si O O O Si O Si O O Si O Si Hf Hf Hf Hf Hf O O O O Hf O O Hf O Hf Hf Hf O O O O Hf O Hf O O O O O O O O O O O O O O O Hf Hf O Hf O Hf O O O Hf O Hf O O O O Hf O Hf O Hf Hf Hf O O O O O O O O O Hf O O O Th Th O O O Th Th O Th O O Th O Th O O O O O O O O O O Th O O Th O O Th Th Th", "tags": "111011110011111000011110100010110000011011011000010000010010110001100001212121212122212122111222111222212211211212212212111122111111212212212211111111111111111111111111111111111111", "positions_angstrom": [[2.726, 2.129, 15.104], [5.043, 7.258, 11.484], [1.992, 4.65, 10.068], [6.349, 4.383, 5.725], [7.018, 8.964, 9.285], [3.451, 7.214, 11.864], [1.638, 5.065, 11.635], [5.14, 3.348, 12.847], [3.03, 7.819, 6.077], [0.044, 4.913, 8.455], [10.131, 0.378, 9.785], [7.71, 3.548, 13.489], [5.484, 2.657, 10.292], [7.766, 7.477, 16.348], [3.118, 2.2, 16.646], [4.617, 9.996, 6.246], [5.6, 1.878, 5.731], [1.66, 4.864, 8.512], [2.139, 3.711, 7.479], [3.138, 8.003, 13.217], [7.575, 7.442, 11.361], [5.178, 2.112, 11.807], [2.485, 8.848, 9.41], [7.954, 4.515, 5.989], [6.339, 6.47, 10.891], [3.749, 8.804, 8.426], [10.024, 2.492, 7.411], [2.183, 3.877, 5.858], [3.386, 1.762, 9.04], [4.959, 3.397, 7.804], [2.508, 10.171, 10.322], [6.386, 4.384, 13.058], [3.728, 3.622, 5.428], [8.817, 10.15, 6.125], [9.662, 0.844, 5.394], [1.021, 2.878, 5.263], [1.15, 9.013, 8.424], [6.263, 1.024, 12.162], [6.352, 6.456, 9.266], [2.187, 6.271, 7.916], [3.077, 5.657, 12.108], [2.694, 1.248, 10.375], [5.723, 0.973, 8.204], [9.506, 8.428, 9.89], [2.887, 5.884, 17.314], [6.803, 7.678, 8.276], [1.872, 5.429, 5.45], [10.202, 9.527, 8.908], [5.679, 7.827, 7.107], [0.718, 10.142, 12.859], [5.149, 3.364, 6.177], [10.038, 2.383, 5.783], [9.385, 9.998, 7.626], [8.171, 4.303, 7.605], [5.798, 0.552, 6.622], [3.591, 1.566, 11.72], [9.48, 3.697, 8.353], [8.848, 3.365, 5.243], [6.599, 5.046, 11.553], [4.233, 8.568, 6.912], [8.03, 8.803, 10.565], [9.357, 2.979, 9.793], [7.244, 10.468, 6.242], [8.555, 5.945, 5.473], [9.135, 7.288, 6.192], [8.338, 9.801, 11.753], [4.932, 2.211, 8.867], [8.223, 7.359, 7.551], [0.26, 7.228, 6.37], [1.817, 6.752, 6.405], [8.934, 8.699, 5.39], [10.157, 1.778, 10.558], [0.345, 1.311, 24.972], [4.059, 5.002, 21.286], [2.939, 3.062, 23.888], [9.836, 1.268, 21.162], [8.188, 6.562, 23.864], [3.27, 3.122, 21.766], [1.823, 4.81, 23.592], [5.472, 6.365, 21.896], [7.068, 4.812, 23.58], [4.387, 4.828, 18.143], [4.31, 3.066, 25.361], [6.752, 10.056, 25.398], [5.604, 1.31, 24.984], [5.958, 1.185, 20.379], [2.94, 6.563, 23.885], [7.092, 2.88, 19.956], [8.185, 10.061, 23.863], [1.496, 3.059, 25.409], [1.21, 5.631, 14.809], [8.374, 1.273, 19.613], [7.368, 3.076, 17.977], [5.605, 4.811, 24.981], [9.554, 3.061, 25.339], [0.349, 4.809, 24.974], [9.383, 9.197, 19.309], [7.875, 4.924, 19.961], [5.892, 5.797, 17.383], [4.349, 1.318, 23.402], [4.35, 8.312, 23.401], [6.753, 6.562, 25.395], [1.495, 6.562, 25.401], [3.484, 10.001, 21.642], [7.069, 8.311, 23.577], [9.596, 1.315, 23.383], [0.373, 6.181, 20.589], [8.302, 2.994, 21.644], [9.597, 8.315, 23.384], [7.357, 7.484, 18.907], [1.862, 8.116, 19.876], [5.606, 8.309, 24.979], [6.914, 6.702, 20.675], [6.753, 3.063, 25.397], [0.348, 8.312, 24.972], [2.957, 6.625, 21.782], [2.938, 10.065, 23.884], [4.309, 10.065, 25.356], [6.553, 9.783, 18.018], [1.494, 10.062, 25.405], [5.549, 7.928, 17.914], [8.576, 6.609, 21.773], [4.199, 1.319, 21.25], [2.719, 4.834, 19.612], [9.555, 6.563, 25.339], [4.309, 6.563, 25.361], [4.174, 8.987, 19.033], [4.178, 8.15, 21.021], [10.23, 2.23, 14.693], [1.393, 6.501, 18.693], [6.196, 8.679, 20.869], [9.65, 4.745, 21.13], [8.186, 3.062, 23.864], [1.57, 3.072, 19.713], [1.821, 1.314, 23.589], [9.597, 4.81, 23.386], [3.026, 1.553, 19.704], [1.824, 8.315, 23.591], [4.347, 4.816, 23.402], [8.52, 10.102, 21.693], [9.553, 10.067, 25.338], [7.068, 1.311, 23.586], [0.399, 1.456, 19.328], [7.558, 9.882, 19.833], [9.686, 1.833, 12.075], [4.435, 3.16, 16.973], [8.436, 0.734, 16.471], [9.912, 4.643, 13.982], [6.766, 7.661, 14.45], [1.296, 1.989, 10.648], [6.025, 5.595, 14.063], [1.878, 2.778, 17.544], [2.513, 7.241, 15.382], [8.25, 5.516, 17.631], [1.244, 3.788, 12.56], [9.678, 8.944, 16.646], [4.793, 6.559, 19.554], [0.51, 8.304, 14.952], [2.155, 10.141, 18.624], [8.495, 9.278, 14.373], [1.442, 1.614, 13.385], [5.239, 3.857, 19.947], [1.689, 8.208, 17.334], [6.229, 0.863, 14.862], [2.574, 7.687, 10.534], [3.681, 0.732, 17.127], [-0.077, 4.188, 19.006], [8.766, 6.614, 13.826], [0.591, 0.173, 16.976], [0.412, 3.115, 21.402], [0.437, 6.117, 11.939], [9.977, 2.206, 17.134], [-0.388, 6.788, 17.788], [0.74, 10.383, 21.37], [8.039, 0.998, 13.548], [9.311, 4.272, 16.146], [4.934, 8.032, 16.006], [-0.045, 8.379, 21.233], [10.163, 8.254, 12.885], [6.18, 1.227, 16.896]]}, "run_times": ["melt and quench of 2 cells with the learned potential PET-MAD, 64 runs (180 atoms): 2,198 to 5,347 s each on 4 vCPUs (AMD EPYC, Intel Xeon).", "r²SCAN relaxation, 127 runs (180 atoms): 214 to 1,680 s each on 16 vCPUs (AMD EPYC, Intel Xeon).", "HSE06 single point, 4 runs (180 atoms): 546 to 1,137 s each on 16 vCPUs (AMD EPYC, Intel Xeon)."]}